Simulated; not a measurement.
{"formula": "Ba2TbInSe5", "space_group": "Cmc2_1", "property": "band gap", "method": {"name": "HSE06, without phonons or spin–orbit coupling", "program": "our DFT code", "known_error": "In our tests on six semiconductors with 4f electrons in the core, HSE06's gap was narrower than the measured one, mostly an edge of absorption, by 0.35 eV on average and by up to 0.6."}, "notes": ["Real 4f levels can lie within the gap, and absorb light below it.", "The gap with spin–orbit coupling isn't calculated, since our PAW files with 4f electrons in the core are only scalar-relativistic.", "Spin–orbit coupling, which is left out, may narrow this gap.", "The remaining notes are on the crystal's structure and ground state.", "Tb is calculated as trivalent, with its 4f electrons held in the core, so their moment and levels are left out. Its PAW file is pslibrary's, regenerated with an added f projector that was set by agreement with VASP."], "values": {"band_gap_eV": 2.02, "gap_type": "direct", "valence_top_at": "Γ", "conduction_bottom_at": "Γ", "least_direct_gap_eV": 2.02, "band_gap_with_spin_orbit_eV": null}, "structure": {"cell": {"a": 4.272, "b": 18.821, "c": 13.315}, "sites": [["Ba", "4a", 0, 0.1171, 0], ["Ba", "4a", 0, 0.1323, 0.3682], ["Tb", "4a", 0, 0.2109, 0.6644], ["In", "4a", 0, 0.4481, 0.2446], ["Se", "4a", 0, 0.0497, 0.6312], ["Se", "4a", 0, 0.291, 0.0239], ["Se", "4a", 0, 0.313, 0.3135], ["Se", "4a", 0, 0.357, 0.6815], ["Se", "4a", 0, 0.4949, 0.9162]], "relaxed_in": "r²SCAN+rVV10", "starting_structure": "a calculated one from the Open Quantum Materials Database"}, "ground_state": {"method": "r²SCAN+rVV10", "program": "our DFT code", "energy_above_hull_meV_per_atom": 0, "band_gap_eV": 1.57, "magnetic_order_without_4f_moments": "none"}, "run_times": {"this_property": ["Our DFT code, HSE06 single point with band energies (18 atoms, 20 k-points, bands at 2 k-points): 4.1 min on 32 vCPUs (AMD EPYC)."]}}